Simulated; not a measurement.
{"material": "amorphous SiO₂/largely crystalline HfO₂ with an oxide layer of 50% Nd and 50% Sc", "family": "dipole layers between amorphous silica and largely crystalline hafnia", "design": {"dopant": "Sc", "codopant": "Nd", "share": 50}, "added_cations_1e14_per_cm2": {"Nd": 3.63, "Sc": 3.63}, "method": "Learned potentials made this structure. NEP89 quenched the two films, and PET-MAD relaxed them, and then, with every mass set to 25 u, melted the middle of the stack at 5000 K, held it at 3200 K for 4.5 ps, cooled it to 1400 K in 9 ps and then to 100 K, and relaxed it. r²SCAN in our DFT code at 500 eV (PAW, Γ point, dipole correction) then relaxed it for up to 12 steps, towards 0.12 eV/Å. Atoms tagged 0 stayed where the potentials put them, and those tagged 2 moved as one body. The undoped stacks' and crystalline oxides' values were calculated beforehand in our DFT code, with the same PAW files. A threshold shift is the vacuum step of a blank, which is the same stack with a layer of HfO₂, less this stack's. The learned potential is poor for open 4f shells, so it melted La in place of Nd, and only the DFT relaxation tells the two apart. There Nd is trivalent, with its 4f electrons held in the core, so their levels are left out of the gap.", "check_against_measurements": "This method missed its check: for six elements, differences between mean shifts were 0.32 V off, where 0.25 was allowed and predicting no change gives 0.44. That supports a large change's direction, and not its size. The other quantities are unchecked. No measured shift was compared for Nd. Measured with Sc alone, in other stacks: −0.05 V for a whole film of its oxide, with fixed charge taken out (Adachi et al., ECS Transactions 11(4), 157, 2007).", "limits": "There is no silicon channel, gate metal or fixed charge, and the layer was put at the interface by hand. The potentials have no explicit long-range electrostatics. PET-MAD's energies favour large dipoles more than r²SCAN's do, so it probably exaggerates differences between layers. The slab's free faces can set its gap. The melt's height is fixed by an assumed volume for each oxide, which the added thickness mostly repeats.", "note": "This is one small glass. Its step scatters from glass to glass by 0.6 to 1.2 V, depending on the layer, so only the mean of many is a prediction. A state's shares are as our DFT code divides it among the atoms, and another division would give other shares.", "caution": "Some of these results are doubtful; see the notes after them.", "zero_of_the_shifts": "The blank only adds HfO₂ to HfO₂, which should shift nothing, yet its vacuum step lies 0.26 ± 0.05 V from that of the stack with no layer, for an unknown cause. So the zero of these shifts is unsure by about that much, and those from the blank were mostly more negative than the measured ones.", "threshold_shift_of_all_cells_V": {"mean": -0.433, "standard_error": 0.063, "cells": 128, "mean_from_the_stack_with_no_layer": -0.168}, "r2SCAN": {"vacuum_step_hafnia_less_silica_eV": -0.882, "slab_gap_eV": 3.91, "highest_filled_state_shares": {"O": 0.94, "Si": 0.0, "Hf": 0.04, "Sc": 0.01, "Nd": 0.01}, "lowest_empty_state_shares": {"O": 0.39, "Si": 0.0, "Hf": 0.61, "Sc": 0.0, "Nd": 0.0}, "threshold_shift_V": 0.134, "largest_force_left_eV_per_angstrom": 0.042, "dopants": {"Nd": {"effective_coordination_number": 5.51, "oxygen_bond_angstrom": 2.394, "share_of_its_oxygens_on_Si": 0.25, "share_of_its_oxygens_on_Hf": 0.55}, "Sc": {"effective_coordination_number": 3.97, "oxygen_bond_angstrom": 2.001, "share_of_its_oxygens_on_Si": 0.14, "share_of_its_oxygens_on_Hf": 0.57}}, "Si_O_Si_bridges": 46, "oxygens_on_one_Si": 4, "O_O_bonds": 0}, "structure_from_the_learned_potentials": {"cell_angstrom": [10.5, 10.5, 29.0], "elements": "O Si Si O Si Si O O O O O O O O Si Si O Si O O Si O Si O O O O O O O O O Si Si Si Si O Si O O O O O O O O O Si Si Si O O Si O Si Si Si O O Si O Si O O O O O O O O Si O O O O Hf O Hf Hf O O Hf O O Hf O O O O O O O O O Hf O O O O Hf Hf O Hf Hf Hf O O Hf O Hf O O Hf Hf Hf O Hf O Hf Hf O Hf O O O O O O O O O O O O Hf O O Hf O O Hf Hf O O Sc O Nd Nd O O Nd Sc O O Sc O O O O Sc O O O Nd", "tags": "00111101010010011110101010000111100000111001111110000100010111100000100121211221211121122222111212121221122221222221121211111112212111122221121211111111111111111111", "positions_angstrom": [[3.792, 8.636, 7.647], [7.759, 6.128, 5.914], [9.75, 0.995, 9.308], [5.046, 9.929, 12.181], [10.484, 8.699, 8.871], [1.355, 8.584, 11.709], [2.529, 9.743, 5.718], [4.07, 5.306, 9.847], [0.84, 8.974, 7.521], [9.652, 7.33, 8.975], [9.82, 1.981, 8.049], [0.315, 0.647, 6.029], [0.935, 8.667, 10.157], [5.934, 2.507, 5.623], [5.158, 8.145, 8.388], [5.867, 0.872, 12.15], [8.124, 3.446, 11.775], [3.166, 1.221, 9.066], [1.34, 4.261, 11.502], [5.305, 6.587, 8.006], [0.817, 1.065, 11.865], [7.894, 6.068, 7.525], [4.671, 5.178, 11.377], [7.062, 10.428, 5.578], [6.66, 3.254, 9.428], [6.581, 5.103, 5.466], [7.075, 1.338, 7.775], [5.059, 8.904, 5.34], [7.426, 7.683, 5.505], [5.056, 8.495, 9.954], [2.974, 8.454, 11.655], [5.888, 1.164, 10.534], [7.394, 4.207, 10.488], [0.003, 4.905, 6.052], [1.467, 10.311, 6.802], [2.9, 5.617, 5.847], [6.392, 8.9, 7.645], [5.436, 4.038, 5.931], [3.997, 3.758, 11.835], [4.371, 6.272, 12.472], [8.563, 1.457, 10.281], [0.161, 3.307, 5.899], [8.515, 2.015, 5.726], [6.303, 5.158, 11.168], [0.91, 10.036, 12.402], [0.573, 1.068, 10.256], [2.791, 2.61, 9.805], [8.531, 1.858, 11.845], [6.076, 1.775, 9.012], [7.073, 1.446, 6.157], [10.377, 5.223, 7.651], [4.625, 1.343, 8.355], [3.629, 8.592, 6.011], [8.649, 5.057, 9.838], [6.535, 8.962, 6.006], [9.963, 1.967, 6.429], [4.356, 5.309, 8.27], [2.152, 1.874, 12.23], [9.2, 5.596, 5.331], [2.542, 3.224, 11.324], [3.299, 0.019, 10.164], [4.108, 9.357, 10.949], [9.461, 9.956, 8.928], [1.372, 5.433, 5.379], [4.016, 4.548, 5.26], [2.956, 5.472, 7.472], [5.168, 4.098, 7.546], [2.117, 0.875, 7.876], [9.982, 1.725, 12.544], [3.246, 7.139, 5.439], [9.157, 5.873, 8.504], [7.465, 0.89, 12.56], [4.306, 7.41, 23.74], [1.156, 3.271, 16.022], [0.808, 10.224, 23.696], [6.096, 10.058, 19.544], [4.318, 9.03, 20.101], [0.808, 3.604, 22.206], [4.308, 8.856, 22.218], [9.827, 4.802, 17.503], [6.06, 5.019, 21.724], [2.704, 4.966, 19.619], [6.392, 0.638, 15.678], [5.796, 3.612, 17.873], [4.307, 3.603, 22.208], [0.038, 5.214, 14.832], [1.818, 0.307, 15.752], [6.06, 10.269, 21.734], [0.807, 4.97, 23.68], [7.806, 10.224, 23.695], [7.81, 4.971, 23.681], [2.558, 5.018, 21.725], [7.888, 3.69, 20.095], [9.462, 9.208, 17.971], [2.784, 10.297, 19.522], [7.805, 2.166, 23.736], [7.626, 6.643, 16.636], [7.805, 7.411, 23.739], [7.622, 0.598, 18.687], [6.057, 6.266, 23.31], [8.012, 7.668, 18.4], [4.306, 2.164, 23.739], [0.808, 8.858, 22.221], [0.8, 1.611, 16.889], [8.697, 5.11, 15.741], [2.558, 2.489, 21.923], [9.558, 7.743, 21.929], [7.808, 8.857, 22.219], [9.556, 10.27, 21.739], [6.058, 4.61, 19.536], [6.057, 7.743, 21.928], [2.557, 10.27, 21.736], [9.557, 6.264, 23.311], [9.556, 1.022, 23.32], [2.557, 6.266, 23.31], [0.824, 9.42, 19.969], [9.465, 4.895, 19.509], [0.808, 2.166, 23.735], [9.41, 0.042, 19.562], [6.057, 1.018, 23.317], [2.57, 9.004, 18.005], [0.748, 8.006, 18.286], [8.37, 9.045, 15.28], [2.345, 1.34, 18.332], [2.745, 4.046, 17.865], [4.525, 6.003, 19.261], [7.624, 3.578, 15.307], [9.557, 2.491, 21.925], [4.312, 10.222, 23.692], [0.502, 7.393, 16.435], [4.309, 4.97, 23.681], [8.195, 6.19, 14.039], [1.931, 6.369, 18.394], [0.798, 4.16, 20.058], [1.358, 5.182, 16.493], [9.558, 5.018, 21.723], [6.056, 2.49, 21.924], [7.806, 3.605, 22.206], [2.558, 7.744, 21.928], [4.233, 3.582, 20.086], [4.085, 2.526, 17.953], [2.557, 1.021, 23.318], [6.267, 8.706, 18.022], [0.808, 7.41, 23.74], [8.04, 0.072, 16.562], [7.846, 8.951, 20.134], [10.136, 5.375, 12.631], [0.3, 9.214, 14.915], [9.84, 6.902, 19.255], [3.014, 6.008, 15.704], [4.22, 7.369, 17.483], [7.142, 7.633, 14.917], [4.218, 2.135, 16.044], [10.263, 1.487, 18.688], [3.615, 7.092, 14.126], [5.189, 1.712, 13.329], [7.477, 6.02, 19.292], [5.129, 7.952, 15.158], [0.605, 7.477, 12.569], [6.018, 2.438, 15.152], [9.726, 0.794, 15.937], [4.661, 0.876, 19.092], [2.576, 8.711, 14.336], [3.912, 10.494, 14.892]]}, "structure_after_r2SCAN": {"cell_angstrom": [10.5, 10.5, 29.0], "elements": "O Si Si O Si Si O O O O O O O O Si Si O Si O O Si O Si O O O O O O O O O Si Si Si Si O Si O O O O O O O O O Si Si Si O O Si O Si Si Si O O Si O Si O O O O O O O O Si O O O O Hf O Hf Hf O O Hf O O Hf O O O O O O O O O Hf O O O O Hf Hf O Hf Hf Hf O O Hf O Hf O O Hf Hf Hf O Hf O Hf Hf O Hf O O O O O O O O O O O O Hf O O Hf O O Hf Hf O O Sc O Nd Nd O O Nd Sc O O Sc O O O O Sc O O O Nd", "tags": "00111101010010011110101010000111100000111001111110000100010111100000100121211221211121122222111212121221122221222221121211111112212111122221121211111111111111111111", "positions_angstrom": [[3.792, 8.636, 7.647], [7.759, 6.128, 5.914], [9.74, 0.982, 9.305], [5.023, 9.868, 12.165], [10.459, 8.709, 8.853], [1.363, 8.551, 11.662], [2.529, 9.743, 5.718], [4.062, 5.262, 9.831], [0.84, 8.974, 7.521], [9.632, 7.336, 8.96], [9.82, 1.981, 8.049], [0.315, 0.647, 6.029], [0.902, 8.698, 10.13], [5.934, 2.507, 5.623], [5.158, 8.145, 8.388], [5.847, 0.827, 12.158], [8.169, 3.403, 11.745], [3.172, 1.198, 9.063], [1.387, 4.247, 11.406], [5.305, 6.587, 8.006], [0.82, 1.026, 11.858], [7.894, 6.068, 7.525], [4.704, 5.107, 11.329], [7.062, 10.428, 5.578], [6.701, 3.222, 9.404], [6.581, 5.103, 5.466], [7.075, 1.338, 7.775], [5.059, 8.904, 5.34], [7.426, 7.683, 5.505], [5.108, 8.49, 9.948], [2.963, 8.354, 11.51], [5.858, 1.161, 10.546], [7.432, 4.159, 10.474], [0.003, 4.905, 6.052], [1.467, 10.311, 6.802], [2.9, 5.617, 5.847], [6.392, 8.9, 7.645], [5.436, 4.038, 5.931], [4.028, 3.702, 11.81], [4.441, 6.25, 12.368], [8.546, 1.407, 10.28], [0.161, 3.307, 5.899], [8.515, 2.015, 5.726], [6.328, 5.106, 11.116], [0.968, 9.995, 12.392], [0.565, 1.032, 10.246], [2.804, 2.586, 9.784], [8.523, 1.801, 11.852], [6.076, 1.754, 9.02], [7.073, 1.446, 6.157], [10.377, 5.223, 7.651], [4.625, 1.343, 8.355], [3.629, 8.592, 6.011], [8.686, 5.037, 9.837], [6.535, 8.962, 6.006], [9.963, 1.967, 6.429], [4.356, 5.309, 8.27], [2.15, 1.849, 12.199], [9.2, 5.596, 5.331], [2.564, 3.183, 11.301], [3.309, -0.012, 10.143], [4.103, 9.31, 10.916], [9.432, 9.959, 8.875], [1.372, 5.433, 5.379], [4.016, 4.548, 5.26], [2.956, 5.472, 7.472], [5.168, 4.098, 7.546], [2.117, 0.875, 7.876], [9.976, 1.653, 12.534], [3.246, 7.139, 5.439], [9.157, 5.873, 8.504], [7.45, 0.821, 12.534], [4.373, 6.901, 23.415], [1.221, 2.864, 15.661], [0.875, 9.715, 23.37], [6.147, 9.574, 19.246], [4.372, 8.497, 19.769], [0.875, 3.095, 21.88], [4.375, 8.347, 21.893], [9.909, 4.362, 17.172], [6.127, 4.51, 21.399], [2.765, 4.545, 19.307], [6.373, 0.308, 15.576], [5.832, 3.062, 17.48], [4.374, 3.094, 21.882], [0.12, 4.864, 14.514], [1.858, -0.083, 15.589], [6.126, 9.76, 21.409], [0.874, 4.461, 23.355], [7.872, 9.715, 23.37], [7.877, 4.462, 23.355], [2.625, 4.509, 21.399], [7.951, 3.18, 19.763], [9.497, 8.758, 17.655], [2.826, 9.802, 19.234], [7.872, 1.657, 23.411], [7.694, 6.257, 16.323], [7.872, 6.902, 23.414], [7.662, 0.136, 18.438], [6.123, 5.757, 22.985], [8.068, 7.19, 18.117], [4.372, 1.655, 23.413], [0.875, 8.349, 21.896], [0.84, 1.244, 16.622], [8.772, 4.756, 15.416], [2.625, 1.98, 21.598], [9.625, 7.234, 21.604], [7.874, 8.348, 21.894], [9.623, 9.761, 21.414], [6.136, 4.08, 19.172], [6.123, 7.234, 21.602], [2.624, 9.761, 21.411], [9.624, 5.756, 22.985], [9.623, 0.514, 22.994], [2.624, 5.757, 22.985], [0.872, 8.931, 19.66], [9.534, 4.397, 19.181], [0.874, 1.657, 23.41], [9.466, -0.419, 19.264], [6.124, 0.51, 22.992], [2.61, 8.574, 17.68], [0.786, 7.556, 17.973], [8.377, 8.696, 14.955], [2.325, 0.896, 18.158], [2.713, 3.574, 17.603], [4.624, 5.478, 18.905], [7.671, 3.243, 15.065], [9.623, 1.982, 21.6], [4.378, 9.713, 23.367], [0.534, 6.993, 16.123], [4.375, 4.461, 23.356], [8.239, 5.873, 13.747], [2.004, 5.967, 18.142], [0.861, 3.689, 19.746], [1.419, 4.742, 16.189], [9.625, 4.509, 21.398], [6.122, 1.982, 21.599], [7.873, 3.096, 21.881], [2.625, 7.235, 21.603], [4.301, 3.098, 19.761], [4.028, 2.036, 17.791], [2.624, 0.512, 22.993], [6.318, 8.23, 17.737], [0.874, 6.901, 23.414], [8.075, -0.33, 16.299], [7.898, 8.454, 19.822], [10.158, 5.342, 12.404], [0.34, 8.897, 14.731], [9.889, 6.414, 18.927], [3.12, 5.645, 15.57], [4.256, 7.008, 17.287], [7.146, 7.29, 14.655], [4.107, 1.66, 15.906], [10.269, 1.055, 18.421], [3.618, 6.838, 14.048], [5.155, 1.595, 13.363], [7.537, 5.494, 18.931], [5.135, 7.722, 15.048], [0.526, 7.455, 12.466], [6.007, 2.185, 15.296], [9.765, 0.418, 15.691], [4.68, 0.37, 18.836], [2.578, 8.425, 14.116], [4.006, 10.169, 14.724]]}, "notes_on_the_results": {"known_limit": "Where our DFT code holds a lanthanide's 4f shell in the core, it uses pslibrary's PAW files with an added f projector. That projector was set by agreement with VASP, so a repeat in VASP isn't wholly independent. "}, "run_times": ["melt and quench of 2 cells with the learned potential PET-MAD, 64 runs (164 atoms): 2,202 to 6,378 s each on 4 vCPUs (AMD EPYC, Intel Xeon).", "r²SCAN relaxation in our DFT code, 128 runs (164 atoms): 132 to 704 s each on 16 vCPUs (AMD EPYC, Intel Xeon).", "HSE06 single point in our DFT code, 4 runs (164 atoms): 435 to 778 s each on 16 vCPUs (AMD EPYC)."]}